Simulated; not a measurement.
{"formula": "EuZn2Ge2", "space_group": "P4/nmm", "property": "Mössbauer parameters", "of": {"nucleus": "151Eu"}, "method": {"name": "r²SCAN", "program": "dft", "known_error": "In our tests its isomer shifts missed 26 measured ones by 1.3 mm/s on average, of a range of 14."}, "notes": ["The parameters are for atoms at rest. Velocities are for the γ ray of 21.54 keV. The coupling is eQVzz, for the ground level's tabulated quadrupole moment Q of +903 mb (Stone, IAEA, INDC(NDS)-0833, 2021).", "The isomer shift is against EuF₃, from the density at the nucleus by a straight line that is fitted to the measured shifts of 26 sites. It spreads the shifts of Eu(II) about half as widely again as they are measured. For Eu(III) it has held only in oxides and a fluoride. Beside Cl and Br, r²SCAN left that ion partly divalent, and its shift 4 mm/s too low. We haven't compared this nucleus's calculated couplings with measured ones.", "Spin–orbit coupling is left out, which can move the gradients at and beside Eu. In our tests it moved some heavy elements' by next to nothing, and Bi's in Bi₂Se₃ by over half.", "The gradients are those of the magnetic state, whose order, uneven filling of the orbitals or slight distortion can give a site a gradient or an asymmetry that the structure's symmetry forbids.", "In a metal, Eu that is really trivalent or of intermediate valence can come out too nearly divalent, with a shift that is several mm/s too low.", "The remaining notes are on the crystal's structure and ground state.", "r²SCAN puts Eu's filled 4f levels too high, which narrows the gap of a compound of divalent Eu or closes it, and its volume can be 5% too small.", "r²SCAN can choose the wrong magnetic order in a metal."], "caution": "The crystal's structure or ground state is in some doubt; see the notes after the results.", "values": {"sites": {"Eu": {"isomer_shift_mm_per_s": -11.0, "quadrupole_coupling_mm_per_s": 4.69, "Vzz_1e21_V_per_m2": 3.73, "asymmetry": 0, "Vzz_axis": "along c"}}}, "structure": {"origin_choice": 2, "cell": {"a": 4.313, "c": 10.484}, "sites": [["Eu", "2c", 0.25, 0.25, 0.2502], ["Zn", "2a", 0.75, 0.25, 0], ["Zn", "2c", 0.25, 0.25, 0.6328], ["Ge", "2b", 0.75, 0.25, 0.5], ["Ge", "2c", 0.25, 0.25, 0.8649]], "relaxed_in": "r²SCAN", "starting_structure": "a calculated one from the Materials Project"}, "ground_state": {"method": "r²SCAN", "program": "dft", "energy_above_hull_meV_per_atom": 0, "magnetic_order": "antiferromagnetic", "kind_of_order_is_decided_in_this_method": false}, "notes_on_the_results": {"notes": ["No hyperfine field is given, since in our tests at Eu and Gd its contact part was 3 to 8 times the whole measured field.", "The remaining notes are on the crystal's structure and ground state.", "The magnetic order is undecided, since the lowest states are too close to rank with confidence."]}, "run_times": {"this_property": ["r²SCAN single point with electric field gradients, 2 runs (20 atoms, spin-polarised): 51 s (256 k-points) and 91 s (484 k-points) on 16 vCPUs (AMD EPYC)."]}}